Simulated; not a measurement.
{"formula": "Rb2RuOs3O12", "space_group": "R-3m", "property": "altermagnetism and spin splitting", "method": {"name": "r²SCAN", "program": "dft", "known_error": "Its classing of a given order agreed with a second analysis for all 137 antiferromagnets in our tests, so it is as sure as the calculated order and structure."}, "notes": ["These values belong to the calculated collinear order, which may well not be the real one, and another order would have others.", "The values leave out spin–orbit coupling.", "The remaining notes are on the crystal's structure and ground state.", "Without a U, r²SCAN can turn an insulating oxide or halide with moments into a metal.", "The magnetic orders were compared without spin–orbit coupling, which is strong on Ru and Os, and can change which is lowest.", "r²SCAN can give a metal moments that are too large, or that the real one lacks, and can choose the wrong order."], "caution": "The crystal's structure or ground state is in some doubt; see the notes after the results.", "values": {"is_altermagnet": false, "largest_spin_moment_within_a_sphere_μB": 1.02}, "structure": {"cell": {"a": 7.167, "c": 17.404}, "sites": [["Rb", "6c", 0, 0, 0.3753], ["Ru", "3a", 0, 0, 0], ["Os", "9d", 0.5, 0, 0.5], ["O", "18h", 0.1276, 0.8724, 0.1883], ["O", "18h", 0.1289, 0.8711, 0.9373]], "relaxed_in": "r²SCAN", "starting_structure": "a calculated one from the Alexandria database"}, "ground_state": {"method": "r²SCAN", "program": "dft", "energy_above_hull_meV_per_atom": 9, "magnetic_order": "antiferromagnetic", "kind_of_order_is_decided_in_this_method": false}, "notes_on_the_results": {"notes": ["In the calculated order, spins are opposed in 2/3 of the Os–Ru pairs at 3.56 Å and in 2/3 of the Os–Os pairs at 3.58 Å. The real crystal's pattern can be another.", "It isn't an altermagnet, since a translation takes one spin's atoms to the other's, which makes the two spins' bands the same at every k-point. None of the orders that were searched is one.", "The remaining notes are on the crystal's structure and ground state.", "The magnetic order is undecided, since the lowest states are too close to rank with confidence.", "In its magnetic order, a distortion shifts atoms by up to 0.09 Å, which is averaged out in the structure that is given."]}}